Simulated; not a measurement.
{"formula": "Cs4PbBr6", "space_group": "R-3c", "property": "the optical frequencies, with the atoms that move in each", "method": {"name": "lattice dynamics at Γ, starting from the crystal as relaxed in vdW-DF-cx", "program": "VASP 6.6.1", "run_in": "vdW-DF-cx", "as_run": ["VASP calculated the vibrations at Γ from displacements in vdW-DF-cx, for the relaxed crystal."], "in_general": "The harmonic frequencies at the zone centre of the primitive cell are calculated in the ground state's own method and magnetic order, for a metal or an insulator. They leave out the longitudinal shift, anharmonicity and the rest of the zone, so they can't show that a crystal is stable. Against 15 or more crystals' measurements, r²SCAN's and HSE06's highest frequency was typically 2 or 3% off, more if soft. Our DFT code gives the force constants, or VASP the forces on displaced atoms, from which our own scripts take them. The scripts impose the crystal's symmetry and the acoustic sum rule, and find the modes."}, "notes": ["VASP calculated the vibrations at Γ from displacements in vdW-DF-cx, for the relaxed crystal."], "caution": "Some of these results are doubtful; see the notes after them.", "values": {"lowest_optical_vibration_at_Γ_in_cm⁻¹": 18, "highest_vibration_at_Γ_without_the_longitudinal_shift_in_cm⁻¹": 122}, "structure": {"cell": {"a": 13.603, "c": 17.219}, "sites": [["Cs", "6a", 0, 0, 0.25], ["Cs", "18e", 0.379, 0, 0.25], ["Pb", "6b", 0, 0, 0], ["Br", "36f", 0.0307, 0.195, 0.3978]], "relaxed_in": "vdW-DF-cx", "starting_structure": "a measured one from the Crystallography Open Database"}, "notes_on_the_results": {"notes": ["Optical vibrations at Γ in cm⁻¹, each with the element that has the largest share of its kinetic energy: 18 (×2, 67% Cs), 34 (×2, 45% Br), 36 (80% Cs), 36 (40% Pb), 36 (×2, 61% Cs), 40 (72% Cs), 40 (×2, 75% Cs), 41 (54% Cs), 43 (×2, 84% Cs), 44 (51% Br), 45 (58% Cs), 48 (×2, 62% Cs), 48 (×2, 80% Cs), 50 (65% Br), 54 (61% Cs), 54 (×2, 55% Cs), 55 (70% Br), 57 (×2, 87% Cs), 61 (81% Br), 63 (×2, 86% Br), 64 (57% Cs), 64 (×2, 91% Br), 66 (68% Br), 70 (×2, 57% Br), 71 (×2, 67% Br), 72 (86% Cs), 73 (×2, 88% Br), 76 (×2, 96% Br), 82 (×2, 69% Br), 83 (×2, 73% Br), 85 (99% Br), 86 (98% Br), 86 (57% Br), 92 (×2, 47% Pb), 94 (53% Cs), 98 (36% Cs), 100 (52% Br), 103 (×2, 99% Br), 106 (×2, 57% Br), 108 (×2, 97% Br), 120 (99% Br), 122 (100% Br). In a polar crystal these are the transverse frequencies.", "The lowest frequency is too near zero to tell whether the crystal would distort, since for such a vibration a real one under 20 cm⁻¹ can't be told from an imaginary one.", "Each element's frequency in cm⁻¹, if one of its atoms moved in every primitive cell, all in step, with the other atoms held, as a root mean square over sites and directions: Cs 55, Pb 72 and Br 77. The root mean square of all the frequencies at Γ, with the three acoustic ones as zero, is 69 cm⁻¹."], "on_the_method": {"caveats": ["The lowest frequency is too near zero to tell whether the crystal would distort, since for such a vibration a real one under 20 cm⁻¹ can't be told from an imaginary one."]}}, "run_times": {"this_calculation": ["VASP, vdW-DF-cx forces in one displaced cell for Γ phonons, 11 runs (22 atoms, 3×3×3 k-mesh): 7.2 to 9.0 min each on 16 vCPUs, summing to 92 min."]}}